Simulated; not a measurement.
{"formula": "Ba2CaSn2", "space_group": "C2/m", "property": "optical response and colour of a metal", "method": {"name": "r²SCAN", "program": "dft", "known_error": "In our tests on 21 metals, its reflectance near 633 nm missed the measured one by 4 percentage points in the median, but by 19 to 28 in copper, TiN and AuAl₂, and in an earlier test by 38 in VN."}, "notes": ["The spectrum is that of independent particles, without local fields or spin–orbit coupling. The free electrons' damping isn't calculated, but taken as 0.1 eV. The transitions between bands are smeared by 0.1 eV, and their lifetimes, which would smooth peaks and dips, are left out.", "A reflectance is a flat surface's at normal incidence, and the colour is that of its mirror reflection in daylight. They and ε are means over polarisations. The film is free-standing and has that mean ε, and the sunlight is AM1.5G. The sphere is far smaller than the wavelength, and a value for a range is a mean over photon energy."], "caution": "The crystal's structure or ground state is in some doubt; see the notes after the results.", "structure": {"cell": {"a": 13.477, "b": 5.299, "c": 12.736, "beta": 119.91}, "sites": [["Ba", "4i", 0.0152, 0, 0.1812], ["Ba", "4i", 0.1759, 0, 0.5944], ["Ca", "4i", 0.2832, 0, 0.1293], ["Sn", "4i", 0.3718, 0, 0.9325], ["Sn", "4i", 0.4844, 0, 0.611]], "relaxed_in": "r²SCAN", "starting_structure": "a calculated one from the Alexandria database"}, "values": {"unscreened_plasma_energy_of_free_electrons_eV": null, "polarisation_of_plasmon_and_onset": "none, as they are those of the mean ε", "lowest_plasmon_eV": null, "interband_onset_eV": null, "reflectance_percent": {"450 nm": 47, "550 nm": 48, "633 nm": 46, "650 nm": 45}, "permittivity_at_633_nm": {"ε1": 11, "ε2": 17}, "interband_ε2": {"0.5 eV": 6.4, "0.75 eV": 9.9, "1 eV": 9.3, "1.25 eV": 8.3, "1.5 eV": 10, "2 eV": 18, "3 eV": 12, "5 eV": 4.9}, "colour_CIELAB": {"L*": 75, "a*": -1, "b*": 1, "C*": 1}, "sunlight_absorbed_by_an_opaque_piece_percent": 57, "daylight_through_a_10_nm_film_percent": 26, "width_of_hyperbolic_range_eV": 0.0, "absorption_of_a_small_sphere_in_water_um2_per_um3": {"400 to 700 nm": 15, "700 to 1350 nm": 3.2}, "mean_interband_ε2_from_800_to_2500_nm": 8.9}, "ground_state": {"method": "r²SCAN", "program": "dft", "energy_above_hull_meV_per_atom": 71, "magnetic_order": "none"}, "notes_on_the_results": {"notes": ["In this method it is a semimetal, whose few free carriers depend on how the Fermi level is smeared. Their plasma energy comes out about 0.4 eV (0.5 along b, 0.5 nearly perpendicular to the bc plane and 0.2 at 3° from c), which is too rough to count as a value, and the plasmon gets none either.", "Up to 8 eV, the mean ε₂ of the transitions between bands has a local peak of 19 at 2.1 eV. It is already over 1 at 0.3 eV, the lowest energy that is looked at, so no onset is given.", "At 633 nm, depending on the polarisation, the reflectance runs from 45 to 48%, a contrast of 3 points.", "The absorption of a small sphere of it in water has no strong, clear peak between 0.5 and 5 eV, but rises to 89 μm² per μm³ by 5 eV. The sphere's plasmon needs ε₁ near −3.5 and a small ε₂.", "From 2.45 eV to 3.25 eV, ε₁ is negative for one polarisation and positive for another, and that is the widest of several such stretches. But to count as hyperbolic it has to be larger in size than ε₂ in both, and no such range is 0.05 eV wide. Within that stretch it comes nearest at 2.80 eV, where ε is −2.9 + 13i at 20° from a and 2.8 + 12i along b.", "The remaining notes are on the crystal's structure and ground state.", "The ground state's bands, in r²SCAN, touch or overlap only slightly, and that functional can close a real gap."]}, "run_times": {"this_property": ["r²SCAN single point with independent-particle optics (10 atoms, 160 k-points, 80-point k-mesh for the optics, 192 bands, k·p interpolation between the k-points): 52 s on 16 vCPUs (AMD EPYC)."]}}